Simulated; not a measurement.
{"formula": "MnAlTe4", "space_group": "P2/m", "property": "Bader charges", "method": {"name": "r²SCAN+rVV10, with Bader's analysis of the density", "program": "our DFT code", "known_error": "In our tests on over 100 crystals, our DFT code's and VASP's mean charges of an element differed by 0.01 e in the median, and by about 0.3 e at most, in perchlorates, where our DFT code's match a calculation with all the electrons."}, "notes": ["Sites are numbered by element in the order of the structure's list, and are given only where an element's atoms differ by 0.05 e or more.", "A Bader charge is not an oxidation state: in a salt it's usually smaller, and in an alloy it also counts how the atoms share the space.", "Our own script averages the atoms' charges, and gives any maximum of the density on a bond between two like atoms of a non-metal or metalloid to those atoms.", "Electrons between the atoms, as in an electride, count as an atom's unless the density has a maximum there.", "The values leave out spin–orbit coupling.", "The remaining notes are on the crystal's structure and ground state.", "r²SCAN+rVV10 can give a metal moments that are too large, or that the real one lacks, and can choose the wrong order."], "caution": "The crystal's structure or ground state is in some doubt; see the notes after the results.", "structure": {"cell": {"a": 6.018, "b": 3.909, "c": 6.833, "beta": 90.7}, "sites": [["Mn", "1a", 0, 0, 0], ["Al", "1f", 0, 0.5, 0.5], ["Te", "2m", 0.2589, 0, 0.678], ["Te", "2n", 0.25, 0.5, 0.1633]], "relaxed_in": "r²SCAN+rVV10", "starting_structure": "a calculated one from the Alexandria database"}, "values": {"mean_charges_e": {"Mn": 0.83, "Al": 1.93, "Te": -0.69}, "charges_of_unlike_sites_e": {"Te1": -0.81, "Te2": -0.57}, "mean_basin_volumes_Å3": {"Mn": 12.3, "Al": 7.3, "Te": 35.3}}, "ground_state": {"method": "r²SCAN+rVV10", "program": "our DFT code", "energy_above_hull_meV_per_atom": 74, "magnetic_order": "antiferromagnetic", "kind_of_order_is_decided_in_this_method": false}, "notes_on_the_results": {"notes": ["The remaining notes are on the crystal's structure and ground state.", "The magnetic order is undecided, since the lowest states are too close to rank with confidence.", "In its magnetic order, a distortion shifts atoms by up to 0.03 Å, which is averaged out in the structure that is given."]}, "run_times": {"this_property": ["Our DFT code, r²SCAN+rVV10 single point with Bader charges (24 atoms, 140 k-points, spin-polarised): 4.2 min on 16 vCPUs (AMD EPYC)."]}}